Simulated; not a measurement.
{"formula": "Ba2AuAl3", "space_group": "Fmmm", "property": "orbital make-up of the electronic states", "method": {"name": "r²SCAN, with Löwdin's projections of the states", "program": "our DFT code", "known_error": "In our tests on 61 crystals, our DFT code and VASP agreed within 0.05 eV on a centre and 1 point on a share nine times in ten, but another choice of orbitals often changes a share by 10 to 60% of itself, and typically moves a centre by 0.1 eV, or by 0.3 for an early metal's d and 0.7 for a metal's p."}, "notes": ["Our DFT code projects the states on free atoms' orbitals, made orthogonal by Löwdin's method, and our own script averages over energy, so counts and shares are approximate.", "A shell's centre is the mean energy of the middle 80% of its filled states, over all its element's atoms, and its marks are the means around their 10% and 90% points. Its count includes its share of the bonds, so a formally empty shell has one too.", "Energies are from the Fermi level, and states are counted down to −12 eV, or −17 for Ba 5p and Al 3p. A shell may have gaps between its marks, so its centre is a mean and needn't be a level. Weight in a distant band can pull a mark far out, and the centre too.", "Densities of states are of both spins, and are converged to about 5%, except beside narrow peaks and in dips. Those at the Fermi level are averaged over about 0.1 eV, so beside a steep edge they take in its tail.", "The rest of the states lies in shells that aren't named, such as most elements' outer s, or in no orbital, as between the atoms. Most metals' empty p shells aren't projected on, so their neighbours' counts and shares take in part of that weight.", "The empty d shell of Ba is projected on for the shares, and not for the counts.", "The d shell of Ba is wide enough to take in part of the neighbours' states, so its weight at the Fermi level can be too high.", "These states are calculated without spin–orbit coupling, which would split Au 5d and Ba 5p."], "structure": {"cell": {"a": 9.064, "b": 10.347, "c": 15.589}, "sites": [["Ba", "8f", 0.25, 0.25, 0.25], ["Ba", "8h", 0, 0.2421, 0], ["Au", "8i", 0, 0, 0.1659], ["Al", "8i", 0, 0, 0.3308], ["Al", "16n", 0.2491, 0, 0.0849]], "relaxed_in": "r²SCAN", "starting_structure": "a calculated one from the Alexandria database"}, "values": {"filled_shells": {"Ba 5p": {"electrons_per_atom": 6.0, "centre_eV": -13.76, "lower_mark_eV": -14.0, "upper_mark_eV": -13.6}, "Au 5d": {"electrons_per_atom": 9.7, "centre_eV": -4.78, "lower_mark_eV": -5.6, "upper_mark_eV": -4.2}, "Al 3p": {"electrons_per_atom": 2.6, "centre_eV": -1.84, "lower_mark_eV": -5.9, "upper_mark_eV": -0.2}}, "states_at_the_fermi_level_per_eV_per_atom": 0.91, "mean_states_per_eV_per_atom_in_ranges_from_the_fermi_level": {"−1.5 to 0 eV": 0.67, "−0.3 to 0 eV": 0.73, "0 to 0.3 eV": 0.78, "0 to 1.5 eV": 0.59}, "shares_at_the_fermi_level_percent": {"Al 3p": 53, "Ba 5d": 32, "Au 5d": 2, "the rest": 12}, "states_at_the_fermi_level_per_eV_per_atom_of_its_element": {"Ba 5d": 0.88, "Au 5d": 0.11, "Al 3p": 0.97}}, "ground_state": {"method": "r²SCAN", "program": "our DFT code", "energy_above_hull_meV_per_atom": 100, "magnetic_order": "none"}, "notes_on_the_results": {"notes": ["Within 1.5 eV of the Fermi level the density of states, per eV and atom and averaged over about 0.1 eV, is highest (0.98) at −0.45 eV. It stays above half of that from −1.38 to +1.13 eV. Within 1.5 eV of the Fermi level it is lowest (0.31) at the upper end of that range."]}, "run_times": {"this_property": ["Our DFT code, r²SCAN single point with density of states, 2 runs (12 atoms, 6×6×6 k-mesh, 11×11×11 k-mesh for the density of states): 31 to 37 s each on 16 vCPUs (AMD EPYC).", "Of these, the runs added for the analysis of the shells (methods run: r²SCAN) used 9.9 vCPU-minutes.", "Of these, the runs added for the analysis of the Fermi level (methods run: r²SCAN) used 8.3 vCPU-minutes.", "A calculation may also rest on runs that weren't added for it."]}}